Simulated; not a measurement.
{"series": "Guests put into the same voids of amorphous W₆₄B₂₀N₁₆, in which only the guest changes", "guest": "Mo", "host": "amorphous W₆₄B₂₀N₁₆", "what": "One extra Mo atom, put in turn into each cell's roomiest void and the roomiest that lies 4.5 Å or more from that, and the lowest way that was found out of the place in which it comes to rest. That can be the site of a host atom, which it has pushed away. These are single hops, often uphill or with neighbours moving too, and not a path across the film.", "method": "Plane-wave PAW DFT in our DFT code, in neutral cells at the host's own lattice, with a Gaussian smearing of 0.1 eV and no vibrational terms. r²SCAN relaxed the atoms to about 0.025 eV/Å, and ran climbing-image elastic bands to 0.06, at the one k-point (¼, ¼, ¼) and without the program's default test that a top has only one unstable direction. Its energies are single points with a search for lower electronic states, on a shifted 2×2×2 mesh, with a smooth cutoff centred on 510 eV, and are extrapolated to no smearing. PBEsol and RPBE have the same structures, scaled to the host's volume in that functional, with no relaxation or search of their own, so a very low barrier can come out negative. They start from r²SCAN's state, or for a foreign guest from V to Ni afresh, with a moment on it.", "search": "The learned potential PET-MAD-S 1.6 let the guest fall, up to six times, to any lower state that it found within 2 Å or behind a barrier under 0.3 eV. It then pulled it in up to 16 directions until it rested in a well 2 Å or more away, and relaxed up to six of those paths. r²SCAN ran up to four of the lowest. From r²SCAN's start, another learned potential then made bands to up to 32 points around the guest, and r²SCAN ran up to three of the lowest. Where r²SCAN met a lower start, both searches proposed again from there, for up to six rounds in all. r²SCAN's lowest band from the last start that moves the guest 1.8 Å or more is given, with any that ends in a well preferred. In 5 of the voids a like guest's result pointed to a much lower path or site, so its path, or its whole structure with this guest in its place, was tried too, with more rounds from any lower start. ", "definitions": "The solution energy is the cell's with the guest, less the host's and that of an atom of the guest's element. Where the host relaxed to a lower state once the guest was taken out, that state is the reference (host_settled_by_eV). The barrier is the path's top over its start, and the top over the element is the sum of those two. Any settling of the glass along the path counts in its top and end. Where the guest's resting place includes the chief moves of a still lower state, which the same cell reached once a guest was taken out in another run, that one is the reference (host_settled_in_another_run_by_eV). An element's reference is its crystal, relaxed in each functional: body-centred cubic Mo. A rate is (kT/h) exp(−barrier/kT), with that prefactor assumed, for a guest that is already at the start. It ignores the hop back, and so is no rate of diffusion. Neighbours lie within 0.45 Å of the sum of the two covalent radii. Charges and volumes are Bader's, and are null where the program warned of unstable basins at or beside the guest, and for Be, whose charges proved erratic. Moments are Hirshfeld's, and in a host that is otherwise no magnet a small one on the cell alone may be an artefact. atoms_near lists those within 3.6 Å of the guest, by their x, y and z from it in Å. band is at the one k-point, and gives each image's distance of the guest from its start in Å, and its energy in eV. Of the other bands, an unfinished one was usually stopped as too high, so its top is no saddle, and one to no well ends under 0.05 eV below its top. band's_warnings are the program's own codes. estimated_change_at_a_relaxed_volume_eV comes from the pressures and the bulk modulus, and isn't included in any value.", "lab_check": "This missed its check. It rests on three loose measurements of Cu's activation energy, with a mark of 25% on average. The last probably includes the energy of solution, and our mean top over the element is 58% under it. We found no value that we could use for amorphous Ta–N, Ta–Si–N, Ti–Si–N, W–N or a carbide. In 32 scored cases in metallic glasses the same barrier was on average 53% off, and too low in all. So these single hops' barriers and rates shouldn't be taken for those of long-range diffusion. No solution energy was checked.", "known_errors": "Sites differ, so in nitrides and carbides a case's mean solution energy has a standard error of about 0.24 eV (34% of its typical size), and its mean barrier one of 0.23 eV (18%). In other hosts those are 0.16 eV (26%) and 0.18 eV (16%). A missed path leaves a barrier too high, and a missed site leaves a solution energy too high and usually its barrier too low. A settling of the glass that no run exposed counts as binding, and leaves a solution energy too low. The later rounds of the search lowered the first round's top by over 0.1 eV in 161 of 791 voids. In 5% of hops the motion across the top is chiefly the host's, so the barrier of the guest's own step may differ. In 15 cases, a search twice as hard from another seed moved 90 solution energies by a mean of 0.24 eV (31% of their mean size): 22 down and 14 up by over 0.1 eV, and at worst by 2.0. It moved 88 barriers by a mean of 0.29 eV (22% of their mean size): 22 down and 24 up by over 0.1 eV, and at worst by 2.5. It moved those 15 cases' mean barriers by a mean of 0.16 eV (12% of their mean size). Going from the one k-point to the mesh moved 1309 barriers of voids and vacancies by a mean of 0.05 eV (5% of their mean size), and a 3×3×3 mesh then moved 16 voids' barriers by a mean of 0.02 eV (1% of their mean size). VASP's r²SCAN, on the same structures, differed from 23 barriers by a mean of 0.005 eV (0.5% of their mean size). The test of a top's order left 13 voids' barriers unchanged, 12 of them in metallic glasses. Three more, in trial cells of nitrides, gave no comparison, as the repeat found a lower start. No larger cell was tried.", "the_host": {"cells": "3 periodic cells with no surface, chosen from four or five for a low energy and no strong Bragg peak, though so small a cell can be partly ordered or demixed. Learned potentials quenched them from the melt (NEP89, under 1 GPa, at about 10 and 200 K/ps; PET-MAD-S 1.6 at about 400 K/ps), with springs to keep hot anions from pairing. The learned PET-MAD-S 1.6 annealed each briefly and kept whichever of 630 or more local disturbances, swaps of unlike atoms among them, lowered it, and r²SCAN relaxed it to about zero stress. Such a glass can still settle further, and a deposited film can be more porous, less pure or crystalline.", "atoms_in_a_cell": {"B": 22, "N": 18, "W": 70}, "in_r²SCAN_without_spin": {"density_g_cm3": 16.06, "one_cell's_rough_bulk_modulus_GPa": 290, "states_at_the_Fermi_level_per_eV_and_atom": 0.43, "mean_Bader_charges_e": {"B": -0.95, "N": -1.54, "W": 0.7}}}, "over_the_voids": {"solution_energy_eV": {"count": 6, "r²SCAN's_range": [-0.18], "r²SCAN's_standard_error": 0.21, "methods'_agreement_beyond_0.05_eV": {"on_each_member's_sign": {"agree": 4, "disagree": 0, "too_close_to_tell": 2}, "on_each_pair's_order": {"agree": 12, "disagree": 0, "too_close_to_tell": 3}}}, "barrier_eV": {"count": 6, "r²SCAN's_range": [1.49], "r²SCAN's_standard_error": 0.32, "methods'_agreement_beyond_0.05_eV": {"on_each_member's_sign": {"agree": 6, "disagree": 0}, "on_each_pair's_order": {"agree": 11, "disagree": 3, "too_close_to_tell": 1}}}, "top_over_the_element_eV": {"count": 6, "methods'_agreement_beyond_0.05_eV": {"on_each_member's_sign": {"agree": 6, "disagree": 0}, "on_each_pair's_order": {"agree": 14, "disagree": 0, "too_close_to_tell": 1}}}}, "voids": [{"cell": 1, "barrier_eV": {"r²SCAN": 1.49, "PBEsol": 1.5, "RPBE": 1.35}, "end_over_start_eV": {"r²SCAN": -0.65, "PBEsol": -0.6, "RPBE": -0.67}, "log10_of_the_hop's_rate_per_s": {"100 °C": {"r²SCAN": -7.2, "PBEsol": -7.4, "RPBE": -5.4, "spread": 2.0}, "400 °C": {"r²SCAN": 2.0, "PBEsol": 1.9, "RPBE": 3.0, "spread": 1.1}}, "in_r²SCAN": {"start's_distance_from_the_void_Å": 0.2, "at_the_start": {"neighbours": {"N": {"count": 2, "shortest_Å": 1.99, "mean_Å": 2.05}, "W": {"count": 10, "shortest_Å": 2.58, "mean_Å": 2.9}}, "charge_e": 0.61, "volume_Å³": 13.6, "moment_μB": 0.0}, "host_atoms_displaced_over_1_Å_at_the_start": {"B": 2}, "rise_in_the_cell's_pressure_on_insertion_GPa": 3.51, "estimated_change_at_a_relaxed_volume_eV": {"solution_energy": -0.19, "barrier": -0.12}, "at_the_top": {"neighbours": {"B": {"count": 1, "shortest_Å": 2.66, "mean_Å": 2.66}, "N": {"count": 3, "shortest_Å": 2.04, "mean_Å": 2.29}, "W": {"count": 10, "shortest_Å": 2.53, "mean_Å": 3.07}}, "charge_e": 0.86, "volume_Å³": 14.9, "moment_μB": 0.0}, "moving_most_across_the_top": "the guest", "at_the_end": {"neighbours": {"B": {"count": 1, "shortest_Å": 2.44, "mean_Å": 2.44}, "N": {"count": 2, "shortest_Å": 2.15, "mean_Å": 2.16}, "W": {"count": 11, "shortest_Å": 2.58, "mean_Å": 2.96}}, "charge_e": 0.66, "volume_Å³": 13.8, "moment_μB": 0.0}, "jump_Å": 3.21, "neighbours_left_behind": 7, "other_atoms_that_moved_over_1_Å": ["W 2.5"], "band": [[0.0, 0.0], [0.1, 0.13], [0.1, 0.78], [0.1, 0.72], [0.1, 0.23], [0.1, 0.13], [0.5, 0.72], [1.5, 1.36], [2.3, 1.57], [2.7, 0.4], [3.2, -0.53]], "other_bands'_tops_eV": ["1.99 (unfinished)", "2.53 (unfinished)", "2.89 (unfinished)", "2.96 (unfinished)", "3.39 (unfinished)", "3.42 (unfinished)"], "moved_with_spin": false, "rise_in_the_cell's_pressure_from_start_to_top_GPa": 0.99}}, {"cell": 1, "solution_energy_eV": {"r²SCAN": -0.17, "PBEsol": -0.32, "RPBE": -0.14}, "barrier_eV": {"r²SCAN": 2.35, "PBEsol": 2.25, "RPBE": 2.32}, "top_over_the_element_eV": {"r²SCAN": 2.18, "PBEsol": 1.93}, "end_over_start_eV": {"r²SCAN": 1.35, "PBEsol": 1.36, "RPBE": 1.32}, "log10_of_the_hop's_rate_per_s": {"100 °C": {"r²SCAN": -18.9, "PBEsol": -17.5, "RPBE": -18.5, "spread": 1.4}, "400 °C": {"r²SCAN": -4.5, "PBEsol": -3.7, "RPBE": -4.2, "spread": 0.8}}, "in_r²SCAN": {"start's_distance_from_the_void_Å": 2.8, "at_the_start": {"neighbours": {"B": {"count": 1, "shortest_Å": 2.32, "mean_Å": 2.32}, "N": {"count": 2, "shortest_Å": 2.01, "mean_Å": 2.02}, "W": {"count": 9, "shortest_Å": 2.49, "mean_Å": 2.82}}, "charge_e": 0.63, "volume_Å³": 12.8, "moment_μB": 0.0}, "host_atoms_displaced_over_1_Å_at_the_start": {}, "rise_in_the_cell's_pressure_on_insertion_GPa": 3.11, "estimated_change_at_a_relaxed_volume_eV": {"solution_energy": -0.15, "barrier": 0.05}, "at_the_top": {"neighbours": {"B": {"count": 1, "shortest_Å": 2.43, "mean_Å": 2.43}, "N": {"count": 3, "shortest_Å": 2.0, "mean_Å": 2.2}, "W": {"count": 10, "shortest_Å": 2.55, "mean_Å": 3.05}}, "charge_e": 0.85, "volume_Å³": 13.4, "moment_μB": 0.0}, "moving_most_across_the_top": "the guest", "at_the_end": {"neighbours": {"B": {"count": 1, "shortest_Å": 2.16, "mean_Å": 2.16}, "N": {"count": 3, "shortest_Å": 2.09, "mean_Å": 2.2}, "W": {"count": 9, "shortest_Å": 2.52, "mean_Å": 2.88}}, "charge_e": 0.77, "volume_Å³": 12.9, "moment_μB": 0.0}, "jump_Å": 2.28, "neighbours_left_behind": 6, "other_atoms_that_moved_over_1_Å": ["N 1.1"], "band": [[0.0, 0.0], [0.1, 0.22], [0.2, 0.69], [0.3, 0.6], [0.7, 1.7], [1.3, 2.32], [1.8, 2.06], [2.2, 1.26], [2.3, 1.24]], "other_bands'_tops_eV": ["3.14", "3.14", "3.18", "3.24", "3.24", "3.40 (unfinished)"], "moved_with_spin": false, "rise_in_the_cell's_pressure_from_start_to_top_GPa": -0.57}}, {"cell": 2, "solution_energy_eV": {"r²SCAN": -0.12, "PBEsol": -0.12, "RPBE": 0.01}, "barrier_eV": {"r²SCAN": 2.27, "PBEsol": 2.07, "RPBE": 2.07}, "top_over_the_element_eV": {"PBEsol": 1.95, "RPBE": 2.08}, "end_over_start_eV": {"r²SCAN": 2.0, "PBEsol": 1.87, "RPBE": 1.82}, "log10_of_the_hop's_rate_per_s": {"100 °C": {"r²SCAN": -17.8, "PBEsol": -15.0, "RPBE": -15.1, "spread": 2.8}, "400 °C": {"r²SCAN": -3.8, "PBEsol": -2.3, "RPBE": -2.4, "spread": 1.5}}, "host_settled_in_another_run_by_eV": {"r²SCAN": 0.15}, "in_r²SCAN": {"start's_distance_from_the_void_Å": 1.2, "at_the_start": {"neighbours": {"B": {"count": 1, "shortest_Å": 2.79, "mean_Å": 2.79}, "N": {"count": 3, "shortest_Å": 2.07, "mean_Å": 2.11}, "W": {"count": 11, "shortest_Å": 2.67, "mean_Å": 3.07}}, "charge_e": 1.0, "volume_Å³": 13.7, "moment_μB": 0.0}, "host_atoms_displaced_over_1_Å_at_the_start": {"B": 1, "N": 1, "W": 1}, "rise_in_the_cell's_pressure_on_insertion_GPa": 3.0, "estimated_change_at_a_relaxed_volume_eV": {"solution_energy": -0.11, "barrier": 0.03}, "at_the_top": {"neighbours": {"B": {"count": 1, "shortest_Å": 2.21, "mean_Å": 2.21}, "N": {"count": 2, "shortest_Å": 2.09, "mean_Å": 2.39}, "W": {"count": 9, "shortest_Å": 2.61, "mean_Å": 2.87}}, "charge_e": 0.49, "volume_Å³": 13.5, "moment_μB": 0.0}, "moving_most_across_the_top": "B, 2.2 Å from the guest", "at_the_end": {"neighbours": {"B": {"count": 1, "shortest_Å": 2.22, "mean_Å": 2.22}, "N": {"count": 2, "shortest_Å": 2.09, "mean_Å": 2.24}, "W": {"count": 9, "shortest_Å": 2.53, "mean_Å": 2.86}}, "charge_e": 0.62, "volume_Å³": 13.4, "moment_μB": 0.0}, "jump_Å": 2.27, "neighbours_left_behind": 9, "other_atoms_that_moved_over_1_Å": ["W 1.8", "N 1.4", "N 1.4"], "band": [[0.0, 0.0], [1.4, 0.9], [0.1, 0.27], [0.5, 0.56], [1.6, 1.54], [1.9, 2.13], [2.3, 1.98]], "other_bands'_tops_eV": ["2.94", "3.28 (unfinished)", "3.39 (unfinished)", "4.06 (unfinished)", "4.71 (unfinished)", "5.37 (unfinished)"], "moved_with_spin": false, "rise_in_the_cell's_pressure_from_start_to_top_GPa": -0.33}}, {"cell": 2, "barrier_eV": {"PBEsol": 2.16, "RPBE": 2.13}, "end_over_start_eV": {"PBEsol": 0.77, "RPBE": 0.75}, "log10_of_the_hop's_rate_per_s": {"100 °C": {"r²SCAN": -16.7, "PBEsol": -16.3, "RPBE": -15.9, "spread": 0.8}, "400 °C": {"r²SCAN": -3.2, "PBEsol": -3.0, "RPBE": -2.8, "spread": 0.4}}, "in_r²SCAN": {"start's_distance_from_the_void_Å": 1.2, "at_the_start": {"neighbours": {"B": {"count": 2, "shortest_Å": 2.47, "mean_Å": 2.48}, "N": {"count": 1, "shortest_Å": 2.3, "mean_Å": 2.3}, "W": {"count": 11, "shortest_Å": 2.56, "mean_Å": 2.88}}, "charge_e": 0.42, "volume_Å³": 13.7, "moment_μB": 0.0}, "host_atoms_displaced_over_1_Å_at_the_start": {"B": 1}, "rise_in_the_cell's_pressure_on_insertion_GPa": 2.63, "estimated_change_at_a_relaxed_volume_eV": {"solution_energy": -0.12, "barrier": -0.05}, "at_the_top": {"neighbours": {"B": {"count": 1, "shortest_Å": 2.56, "mean_Å": 2.56}, "N": {"count": 1, "shortest_Å": 2.34, "mean_Å": 2.34}, "W": {"count": 10, "shortest_Å": 2.5, "mean_Å": 2.92}}, "charge_e": 0.33, "volume_Å³": 15.2, "moment_μB": 0.0}, "moving_most_across_the_top": "the guest", "at_the_end": {"neighbours": {"B": {"count": 1, "shortest_Å": 2.28, "mean_Å": 2.28}, "W": {"count": 9, "shortest_Å": 2.6, "mean_Å": 2.85}}, "charge_e": 0.18, "volume_Å³": 16.1, "moment_μB": 0.0}, "jump_Å": 2.09, "neighbours_left_behind": 8, "other_atoms_that_moved_over_1_Å": ["W 1.9", "W 1.1"], "band": [[0.0, 0.0], [0.0, 0.38], [0.0, 0.27], [0.2, 0.46], [0.3, 0.43], [0.3, 1.55], [0.2, 2.16], [0.5, 2.22], [1.5, 1.58], [2.0, 1.1], [2.1, 0.84]], "other_bands'_tops_eV": ["2.22", "2.82", "3.38 (unfinished)", "3.98 (unfinished)", "4.43 (unfinished)", "4.97 (unfinished)"], "moved_with_spin": false, "rise_in_the_cell's_pressure_from_start_to_top_GPa": 0.56}}, {"cell": 3, "solution_energy_eV": {"r²SCAN": -0.18, "PBEsol": -0.17, "RPBE": 0.02}, "barrier_eV": {"PBEsol": 3.7, "RPBE": 3.5}, "top_over_the_element_eV": {"PBEsol": 3.52, "RPBE": 3.52}, "end_over_start_eV": {"PBEsol": 3.21, "RPBE": 3.13}, "log10_of_the_hop's_rate_per_s": {"100 °C": {"r²SCAN": -39.2, "PBEsol": -37.0, "RPBE": -34.4, "spread": 4.8}, "400 °C": {"r²SCAN": -15.8, "PBEsol": -14.5, "RPBE": -13.1, "spread": 2.7}}, "in_r²SCAN": {"start's_distance_from_the_void_Å": 1.3, "at_the_start": {"neighbours": {"B": {"count": 2, "shortest_Å": 2.2, "mean_Å": 2.29}, "N": {"count": 2, "shortest_Å": 2.13, "mean_Å": 2.23}, "W": {"count": 8, "shortest_Å": 2.7, "mean_Å": 2.92}}, "charge_e": 0.85, "volume_Å³": 13.6, "moment_μB": 0.0}, "host_atoms_displaced_over_1_Å_at_the_start": {"B": 3, "W": 2}, "rise_in_the_cell's_pressure_on_insertion_GPa": 2.32, "estimated_change_at_a_relaxed_volume_eV": {"solution_energy": -0.08, "barrier": -0.17}, "at_the_top": {"neighbours": {"N": {"count": 4, "shortest_Å": 1.89, "mean_Å": 2.06}, "W": {"count": 10, "shortest_Å": 2.6, "mean_Å": 3.18}}, "charge_e": 1.27, "volume_Å³": 13.4, "moment_μB": 0.0}, "moving_most_across_the_top": "the guest", "at_the_end": {"neighbours": {"B": {"count": 1, "shortest_Å": 2.66, "mean_Å": 2.66}, "N": {"count": 4, "shortest_Å": 1.96, "mean_Å": 2.19}, "W": {"count": 8, "shortest_Å": 2.59, "mean_Å": 2.83}}, "charge_e": 0.95, "volume_Å³": 12.5, "moment_μB": 0.0}, "jump_Å": 2.56, "neighbours_left_behind": 8, "other_atoms_that_moved_over_1_Å": [], "band": [[0.0, 0.0], [0.0, 0.47], [0.0, 0.71], [0.8, 2.27], [1.7, 3.73], [2.3, 3.41], [2.6, 3.21]], "other_bands'_tops_eV": ["3.77", "4.65", "4.40 (unfinished)", "5.09 (unfinished)"], "moved_with_spin": false, "rise_in_the_cell's_pressure_from_start_to_top_GPa": 1.75}}, {"cell": 3, "solution_energy_eV": {"r²SCAN": 0.49, "PBEsol": 0.25, "RPBE": 0.41}, "end_over_start_eV": {"PBEsol": 1.65, "RPBE": 1.31}, "log10_of_the_hop's_rate_per_s": {"100 °C": {"r²SCAN": -16.2, "PBEsol": -17.1, "RPBE": -13.7, "spread": 3.4}, "400 °C": {"r²SCAN": -3.0, "PBEsol": -3.5, "RPBE": -1.6, "spread": 1.9}}, "in_r²SCAN": {"start's_distance_from_the_void_Å": 0.1, "at_the_start": {"neighbours": {"B": {"count": 2, "shortest_Å": 2.24, "mean_Å": 2.32}, "N": {"count": 2, "shortest_Å": 1.97, "mean_Å": 2.05}, "W": {"count": 8, "shortest_Å": 2.55, "mean_Å": 2.74}}, "charge_e": 0.68, "volume_Å³": 12.2, "moment_μB": 0.0}, "host_atoms_displaced_over_1_Å_at_the_start": {"N": 1}, "rise_in_the_cell's_pressure_on_insertion_GPa": 2.45, "estimated_change_at_a_relaxed_volume_eV": {"solution_energy": -0.09, "barrier": -0.09}, "at_the_top": {"neighbours": {"B": {"count": 1, "shortest_Å": 2.22, "mean_Å": 2.22}, "N": {"count": 3, "shortest_Å": 1.87, "mean_Å": 2.07}, "W": {"count": 8, "shortest_Å": 2.6, "mean_Å": 3.0}}, "charge_e": 1.1, "volume_Å³": 13.1, "moment_μB": 0.0}, "moving_most_across_the_top": "the guest", "at_the_end": {"neighbours": {"B": {"count": 1, "shortest_Å": 2.41, "mean_Å": 2.41}, "N": {"count": 3, "shortest_Å": 1.89, "mean_Å": 2.03}, "W": {"count": 9, "shortest_Å": 2.67, "mean_Å": 3.08}}, "charge_e": 1.21, "volume_Å³": 12.9, "moment_μB": 0.0}, "jump_Å": 2.27, "neighbours_left_behind": 6, "other_atoms_that_moved_over_1_Å": ["W 2.3"], "band": [[0.0, 0.0], [0.1, 0.02], [0.1, 0.89], [0.1, 0.66], [0.7, 1.73], [1.3, 1.74], [1.2, 1.82], [1.5, 2.17], [1.9, 1.85], [2.1, 1.6], [2.3, 1.45]], "other_bands'_tops_eV": ["2.40 (unfinished)", "2.44 (unfinished)", "2.86 (unfinished)", "2.89 (unfinished)", "3.19 (unfinished)", "3.89 (unfinished)"], "moved_with_spin": false, "rise_in_the_cell's_pressure_from_start_to_top_GPa": 1.07}}], "run_times": ["a search for paths on the learned potential PET-MAD-S 1.6 (111 atoms): 7,723 s on 16 vCPUs (AMD EPYC).", "r²SCAN relaxations and elastic bands in our DFT code, for a guest in a void, 18 runs (111 atoms): 41 to 138 s each on one H200.", "searches for saddles and their ends with a learned potential, and not DFT, 12 runs (111 atoms): 32 to 217 s each on one shared H100.", "a search for paths on the learned potential PET-MAD-S 1.6, 6 runs (111 atoms): 1,474 to 5,684 s each on 4 vCPUs (AMD EPYC, AMD EPYC 9755).", "r²SCAN relaxations and elastic bands in our DFT code, for a guest in a void, 12 runs (111 atoms): 36 to 119 s each on one H100.", "searches for lower electronic states, and single points in r²SCAN, PBEsol and RPBE, in our DFT code, 5 runs (111 atoms): 83 to 101 s each on one H100.", "searches for lower electronic states, and single points in r²SCAN, PBEsol and RPBE, in our DFT code, 4 runs (110 to 111 atoms): 34 to 102 s each on one H200.", "r²SCAN relaxation of an element's crystal in our DFT code (1 atoms): 9 s on 8 vCPUs (AMD EPYC).", "PBEsol relaxation of an element's crystal in our DFT code (1 atoms): 7 s on 8 vCPUs (AMD EPYC).", "RPBE relaxation of an element's crystal in our DFT code (1 atoms): 6 s on 8 vCPUs (AMD EPYC)."]}